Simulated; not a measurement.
{"formula": "BaSi2B2O8", "space_group": "Pnma", "property": "large polarons", "method": {"name": "r²SCAN, by Fröhlich's model and Feynman's solution of it, from the band masses, the Born charges and the vibrations at Γ", "program": "dft", "known_error": "In our tests on six simple semiconductors and halides, the electrons' coupling lay within 20% of the value that follows from measurements in five (listed by Devreese, arXiv:cond-mat/0004497) and was half of it in CuCl (whose measured phonon we took from memory), and holes, edges of d or f bands and compounds of Pb, Bi or Po weren't tested."}, "notes": ["Masses are in electron masses, at the polar phonons' energy from each band edge, and α is the Fröhlich coupling. The model leaves out short-range forces, which can trap a carrier whatever its α.", "Here k is in the reciprocal vectors of the cell that is given.", "The remaining notes are on the crystal's structure and ground state.", "The gap in r²SCAN is typically 20 to 30% too narrow, by our tests."], "caution": "Some of these results are doubtful; see the notes after them.", "values": {"electron_frohlich_coupling": 2.57, "electron_polaron_binding_meV": 177, "electron_polaron_mass_m_e": 0.89, "hole_frohlich_coupling": 12.3, "hole_polaron_binding_meV": null, "hole_polaron_mass_m_e": null, "mean_longitudinal_polar_phonon_meV": 66}, "structure": {"cell": {"a": 8.162, "b": 8.205, "c": 9.065}, "sites": [["Ba", "4c", 0.1118, 0.25, 0.0825], ["Si", "8d", 0.0739, 0.0668, 0.6891], ["B", "8d", 0.2278, 0.0868, 0.4106], ["O", "4c", 0.2887, 0.25, 0.3782], ["O", "4c", 0.4973, 0.25, 0.8113], ["O", "8d", 0.0692, 0.0649, 0.3387], ["O", "8d", 0.1475, 0.0305, 0.8524], ["O", "8d", 0.2199, 0.0487, 0.5692]], "relaxed_in": "r²SCAN", "starting_structure": "a measured one from the Crystallography Open Database"}, "ground_state": {"method": "r²SCAN", "program": "dft", "energy_above_hull_meV_per_atom": 0, "magnetic_order": "none"}, "notes_on_the_results": {"notes": ["ε∞ is 2.74 and ε₀ is 7.10, and 1/ε∞ − 1/ε₀, as a mean over directions, is 0.224. The longitudinal polar modes that screen most lie between 18 and 149 meV. One mean stands for them only roughly.", "Electrons, at Γ: the conductivity mass is 0.53, and α uses ⟨√m⟩² = 0.53. Summed over the polar modes, α is 2.57, and with a mean phonon of 66 meV the length √(ħ/2mω) is 10.4 Å. The polaron is bound by 177 meV, and its mass is 0.89.", "Holes, at a point near k = (0, 0, 0.39): the conductivity mass is 9.9, and α uses ⟨√m⟩² = 12, over 2 bands. Summed over the polar modes, α is 12.29, and with a mean phonon of 66 meV the length √(ħ/2mω) is 2.2 Å. The polaron is bound by 1260 meV, and its mass is 4100. The bands' mixing, which is left out, would make the polaron heavier. By direction and band, the masses run from about 7.7 to 36 or more, so one mass stands for them only roughly. The polaron's binding and mass count as no value, since so strongly coupled a carrier may well trap itself and hop, which a large polaron's model doesn't describe."]}, "run_times": {"this_property": ["r²SCAN DFPT Γ-point phonons, permittivity and Born charges with their ground state (52 atoms, 3×3×3 k-mesh, further k-points of its own for the field's response): 3.5 min on 16 vCPUs (AMD EPYC).", "r²SCAN single point with band energies, 3 runs (52 atoms, 3×3×3 k-mesh): from 9 s (bands at 1 k-point) to 62 s (bands at 106 k-points) on 16 vCPUs (AMD EPYC), summing to 1.8 min.", "Together these used 86 vCPU-minutes."]}}